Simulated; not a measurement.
{"formula": "Cs3PaU2O9", "space_group": "P-3m1", "property": "Bader charges", "method": {"name": "r²SCAN, with Bader's analysis of the density", "program": "our DFT code", "known_error": "In our tests on over 100 crystals, our DFT code's and VASP's mean charges of an element differed by 0.01 e in the median, and by about 0.3 e at most, in perchlorates, where our DFT code's match a calculation with all the electrons."}, "notes": ["A Bader charge is not an oxidation state: in a salt it's usually smaller, and in an alloy it also counts how the atoms share the space.", "Our own script averages the atoms' charges, and gives any maximum of the density on a bond between two like atoms of a non-metal or metalloid to those atoms.", "The values leave out spin–orbit coupling.", "The remaining notes are on the crystal's structure and ground state.", "Few compounds of Pa have been made, so a missing competing phase is likelier than usual.", "A partly filled 5f shell has several states in r²SCAN, and a calculation can end in one that is up to 0.1 eV per atom above the lowest, with another gap and another ranking of the magnetic orders.", "The ground state's moments on uranium are the spins alone, without the orbital moments that spin–orbit coupling brings. The real moments on uranium, and their order, may be quite different, or they may vanish.", "r²SCAN puts the filled 5f levels of uranium too high and the empty ones too low, so the real gap may be much wider than r²SCAN's, as it was by 1.5 to 2 eV in our tests of three dioxides.", "With spin–orbit coupling a gap in r²SCAN is usually too narrow, so it needn't be nearer the real one than the gap without.", "r²SCAN can choose the wrong magnetic order, or give one to a crystal that really has none."], "values": {"mean_charges_e": {"Cs": 0.82, "Pa": 2.95, "U": 2.8, "O": -1.22}, "mean_basin_volumes_Å3": {"Cs": 27.6, "Pa": 15.8, "U": 15.5, "O": 14.0}}, "structure": {"cell": {"a": 6.223, "c": 7.622}, "sites": [["Cs", "1a", 0, 0, 0], ["Cs", "2d", "1/3", "2/3", 0.3327], ["Pa", "1b", 0, 0, 0.5], ["U", "2d", "1/3", "2/3", 0.8345], ["O", "3e", 0.5, 0, 0], ["O", "6i", 0.1676, 0.8324, 0.6679]], "relaxed_in": "r²SCAN", "starting_structure": "a calculated one from the Alexandria database"}, "ground_state": {"method": "r²SCAN", "program": "our DFT code", "energy_above_hull_meV_per_atom": 2, "magnetic_order": "antiferromagnetic"}, "run_times": {"this_property": ["Our DFT code, r²SCAN single point with Bader charges (15 atoms, 144 k-points, spin-polarised): 2.3 min on 4 vCPUs (Intel Xeon)."]}}